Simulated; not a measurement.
{"formula": "BaErAgS3", "space_group": "C2/m", "property": "band gap", "method": {"name": "HSE06, without phonons or spin–orbit coupling", "program": "our DFT code", "known_error": "In our tests on 80 compounds of Cu or Ag, HSE06 missed the measured gap by 0.35 eV on average, and was usually too narrow."}, "notes": ["Real 4f levels can lie within the gap, and absorb light below it.", "Coordinates of k are in the reciprocal axes of the conventional cell.", "The remaining notes are on the crystal's structure and ground state.", "Er is calculated as trivalent, with its 4f electrons held in the core, so their moment and levels are left out. Its PAW file is pslibrary's, regenerated with an added f projector that was set by agreement with VASP."], "values": {"band_gap_eV": 1.86, "gap_type": "indirect", "valence_top_at": "Γ", "conduction_bottom_at": "zone-boundary point k = (1, 0, 0)", "least_direct_gap_eV": 1.91, "least_direct_gap_at": "zone-boundary point k = (1, 0, 0)"}, "structure": {"cell": {"a": 17.442, "b": 4.03, "c": 8.553, "beta": 102.87}, "sites": [["Ag", "4i", 0.0188, 0, 0.7104], ["Ba", "4i", 0.3642, 0, 0.9296], ["Er", "4i", 0.3363, 0, 0.4198], ["S", "2a", 0, 0, 0], ["S", "2d", 0, 0.5, 0.5], ["S", "4i", 0.1748, 0, 0.3707], ["S", "4i", 0.1763, 0, 0.7997]], "relaxed_in": "r²SCAN", "starting_structure": "a measured one from the Crystallography Open Database"}, "ground_state": {"method": "r²SCAN", "program": "our DFT code", "energy_above_hull_meV_per_atom": 11, "band_gap_eV": 1.26, "magnetic_order_without_4f_moments": "none"}, "run_times": {"this_property": ["Our DFT code, HSE06 single point with band energies (12 atoms, 64 k-points, bands at 3 k-points): 3.9 min on 16 vCPUs (AMD EPYC)."]}}